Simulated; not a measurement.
{"formula": "Ca2[B3O4(OH)4]Cl", "space_group": "P2_1/c", "property": "relaxed structure and formation energy", "method": {"name": "r²SCAN", "program": "dft", "known_error": "On oxides and halides in our tests, it missed measured formation enthalpies by 0.07 eV per atom and volumes by 1% on average. Its competing phases and elements may have used any of our builds. Put on one zero, their energies agreed within 0.13 meV per atom in nine of ten, but about one magnetic run in fifty ended in another state."}, "notes": ["A learned potential took the relaxation's first steps, and DFT finished it. No distortion of lower symmetry was looked for, except any that an order of spins or orbitals brings, so the crystal may be unstable against one.", "The hull is built from a list of measured and predicted phases of these elements, in the same method. Most of those were relaxed by a learned potential and then loosely by DFT, which in a few left the potential's cell as it was.", "The formation energy leaves out zero-point energy, which matters with so much hydrogen.", "A label such as Ca1 counts that element's sites, in the structure's order.", "Our list of phases has no other structure of this formula, so none was compared.", "The gap in r²SCAN is typically 20 to 30% too narrow, by our tests."], "structure": {"cell": {"a": 7.947, "b": 7.238, "c": 12.554, "beta": 93.71}, "sites": [["Ca", "4e", 0.0175, 0.1424, 0.2013], ["Ca", "4e", 0.4079, 0.6585, 0.7381], ["H", "4e", 0.1563, 0.2087, 0.9065], ["H", "4e", 0.2691, 0.5432, 0.5311], ["H", "4e", 0.3264, 0.2242, 0.116], ["H", "4e", 0.4507, 0.0704, 0.4184], ["B", "4e", 0.1004, 0.7272, 0.5859], ["B", "4e", 0.1701, 0.5872, 0.9285], ["B", "4e", 0.2964, 0.001, 0.6098], ["O", "4e", 0.0559, 0.1703, 0.8652], ["O", "4e", 0.0719, 0.7207, 0.9749], ["O", "4e", 0.1617, 0.5743, 0.8213], ["O", "4e", 0.1775, 0.6255, 0.1527], ["O", "4e", 0.2109, 0.5588, 0.5964], ["O", "4e", 0.2762, 0.0225, 0.4935], ["O", "4e", 0.2825, 0.1839, 0.6627], ["O", "4e", 0.4719, 0.5721, 0.1393], ["Cl", "4e", 0.3965, 0.5625, 0.3855]], "relaxed_in": "r²SCAN", "before_relaxation": {"source": "a calculated one from the Materials Project", "space_group": "P2_1/c", "cell": {"a": 7.933, "b": 7.229, "c": 12.556, "beta": 93.55}, "sites": [["Ca", "4e", 0.0181, 0.1436, 0.2009], ["Ca", "4e", 0.4086, 0.6569, 0.7374], ["H", "4e", 0.1578, 0.2073, 0.9065], ["H", "4e", 0.2695, 0.5422, 0.5298], ["H", "4e", 0.3291, 0.2235, 0.1172], ["H", "4e", 0.4478, 0.0706, 0.4189], ["B", "4e", 0.1002, 0.7264, 0.5858], ["B", "4e", 0.1701, 0.586, 0.9285], ["B", "4e", 0.2978, 0.0004, 0.61], ["O", "4e", 0.0568, 0.1694, 0.8653], ["O", "4e", 0.0714, 0.7198, 0.975], ["O", "4e", 0.1617, 0.5725, 0.8212], ["O", "4e", 0.1781, 0.6265, 0.1528], ["O", "4e", 0.2107, 0.5574, 0.5953], ["O", "4e", 0.2771, 0.0231, 0.4936], ["O", "4e", 0.2843, 0.1834, 0.6634], ["O", "4e", 0.4733, 0.5736, 0.1387], ["Cl", "4e", 0.3964, 0.5649, 0.3863]]}}, "values": {"formation_energy_eV_per_atom": -2.315, "energy_above_hull_meV_per_atom": 0, "cohesive_energy_eV_per_atom": 5.43, "band_gap_eV": 6.36, "gap_is_direct": false, "least_direct_gap_eV": 6.44, "density_g_per_cm3": 2.58, "volume_Å3_per_atom": 10.01, "magnetic_order": "none", "dimensions_of_bonding": 3, "is_polar": false, "nearest_neighbours_Å": {"H–O": 0.96, "B–O": 1.35, "H–Cl": 2.15, "Ca–O": 2.36}, "neighbours": {"Ca1": "8 O at 2.41 to 2.54 Å", "Ca2": "6 O at 2.36 to 2.69 Å and 2 Cl at 2.74 and 2.77 Å", "H1 and H3": "1 O at 0.96 to 0.97 Å, facing 1 O at 2.25 to 2.40 Å (O–H···O 122 to 140°)", "H2": "1 O at 0.97 Å, facing 1 Cl at 2.15 Å (O–H···Cl 170°)", "H4": "1 O at 0.98 Å, facing 1 O at 1.76 Å (O–H···O 162°)", "B1 and B3": "4 O at 1.44 to 1.52 Å", "B2": "3 O (1 at 1.35 and 2 at 1.39 Å)", "O1, O5, O7 and O8": "1 H at 0.96 to 0.98 Å, 1 B at 1.48 to 1.52 Å and 2 Ca at 2.38 to 2.69 Å", "O2": "2 B at 1.39 and 1.45 Å (122° apart) and 1 Ca at 2.49 Å", "O3": "1 B at 1.35 Å and 3 Ca (1 at 2.36, 1 at 2.41 and 1 at 2.50 Å)", "O4": "2 B at 1.44 and 1.46 Å (120° apart) and 2 Ca at 2.48 and 2.59 Å", "O6": "2 B at 1.39 and 1.47 Å (123° apart)", "Cl": "1 H at 2.15 Å (bonded to another atom) and 2 Ca at 2.74 and 2.77 Å (Ca–Cl–Ca 90°)"}, "shortest_distances_of_other_pairs_Å": {"Ca–B": 2.9, "Ca–Ca": 3.79}, "lowest_mixture_of_other_formulas": [{"formula": "CaB3O4(OH)3", "space_group": "P2_1/c", "share_of_atoms": 0.778, "formation_energy_eV_per_atom": -2.289, "structure_is_from": "the Materials Project"}, {"formula": "Ca(OH)Cl", "space_group": "P6_3mc", "share_of_atoms": 0.222, "formation_energy_eV_per_atom": -2.35, "structure_is_from": "the Materials Project"}], "energy_above_that_mixture_meV_per_atom": -12}, "measured": ["Measured at an unlisted temperature: a = 7.975 Å, b = 7.237 Å, c = 12.571 Å and β = 93.86° (Yamnova et al., Soviet Physics Crystallography 22, 356, 1977; COD 9011870). The relaxed volume is 0.5% smaller. In the measured cell, the relaxed fractional coordinates put every atom but H within 0.03 Å of its measured place, and every H within 0.35 Å. A measured place of H is often rough, above all where it was found with X-rays, which hardly see H and put it too near the atom that it is bonded to."], "notes_on_the_results": {"notes": ["Through its 8 O, Ca1 shares edges with 4 Ca and 3 B, and corners with 1 Ca and 4 B. Through its 6 O and 2 Cl, Ca2 shares edges with 4 Ca and 3 B, and corners with 1 Ca and 1 B. Through its 4 O, B1 shares edges with 3 Ca, and corners with 1 Ca and 2 B (B–O–B 120 to 122°). Through its 3 O, B2 shares an edge with 1 Ca, and corners with 2 Ca and 2 B (B–O–B 122 to 123°). Through its 4 O, B3 shares edges with 2 Ca, and corners with 2 Ca and 2 B (B–O–B 120 to 123°).", "The formation energy is relative to fcc Ca, H₂ molecules, α-rhombohedral B, O₂ molecules and Cl₂ molecules.", "The relaxed crystal is itself among the listed phases, one from the Materials Project, and the Materials Project or the COD lists a sample in its space group.", "No moments survive from a start with parallel spins.", "The band gap is indirect, from the zone-boundary point k = (0.5, 0, 0) to Γ. The least direct gap lies at Γ. Here k is in the reciprocal axes of the conventional cell."]}, "run_times": {"relaxation_and_ground_state": ["The learned potential PET-MAD, first guess at the structure, which DFT may not use (72 atoms): 22 s on 4 vCPUs (AMD EPYC).", "r²SCAN single point, 2 runs (72 atoms): 18 s (18 k-points, spin-polarised) and 19 s (60 k-points) on 16 vCPUs (AMD EPYC).", "r²SCAN relaxation (72 atoms, 18 k-points, 7 steps): 20 s on 16 vCPUs (AMD EPYC).", "r²SCAN single point with band energies, 3 runs (72 atoms, 18 k-points): from 17 s (bands at 17 k-points) to 43 s (bands at 67 k-points) on 16 vCPUs (AMD EPYC), summing to 82 s.", "Together these used 39 vCPU-minutes."]}}